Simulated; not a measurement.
{"formula": "Zn2MnTa2O8", "space_group": "C2/c", "property": "barrier to an ion's migration", "of": {"ion": "Zn", "charge": 2, "mechanism": "interstitial", "path": "the easiest"}, "method": {"name": "r²SCAN+U (U = 1.7 eV on Mn) in a supercell, on paths from nudged elastic bands in the learned potential PET-OMat", "program": "The DFT code, with UPET 0.3.1 and ASE 3.30 for the paths", "known_error": "For insulators' own interstitials we have compared only four barriers with measurements, and plain r²SCAN was 0.2 to 0.4 eV too low for F in three fluorites, and 0.06 for Ag in AgBr; none of those tests was on a magnet."}, "notes": ["The barrier is the least energy, above the lowest form of one isolated interstitial, at which the hops that were found join into an endless path. The energy to make the interstitial, its binding to other defects, and zero-point motion are left out.", "The supercell has 104 atoms and repeats every 7.9 Å, with the crystal's lattice held. The interstitial is made by adding Zn²⁺, against a uniform background charge, so no polaron goes with it.", "The potential's own figures and the hops' lengths come from structures that the learned potential PET-OMat relaxed and DFT didn't. The potential was trained on PBE, and has no notion of charge.", "The search follows a limited number of forms and hops, and can miss a lower path.", "Fixed settings of the search for hops, unless a run says otherwise: BFGS relaxes the defect's forms to 0.015 eV/Å or for 150 steps, whichever comes first. Each hop is first relaxed halfway along, in up to 5 of the roomiest ways past the atoms in between. Only hops that may bear on a barrier, and a few more, get a band, by one of those ways. Another way gets one only if its middle lies below that band's top, so a lower way can be missed. A band starts with 5 to 9 images between its ends, and has springs of 1 eV/Å² and the improved tangent. FIRE moves it to 0.3 eV/Å or for 25 steps, and then, with its top image climbing and looser limits for the others, to 0.04 eV/Å or for 80 steps. A band that passes a resting place is split there. A top image that hasn't settled is then moved on its own, by BFGS. A hop is given up if its ends relax to other places, if over 0.12 eV/Å is left on its top image, or if an atom jumps over 2.2 Å between images. In a larger cell BFGS relaxes each form and saddle to 0.01 eV/Å or for 110 steps, with a saddle kept from moving along its unstable mode, or along its band if none is found. It counts as lost there if its fastest atom's distance to one of its 4 nearest neighbours changes by over 0.3 Å. Any band still running 120 minutes into the search is stopped, and so is any relaxation at 180 minutes.", "Fixed settings of the denser bands in PET-OMat: up to 12 hops that still have no saddle, and may decide the easiest path or the barrier that was asked for, get such bands from two starts, and keep the lower. Those have 7 to 35 images between their ends, whatever number the run has set, and springs of 5 eV/Å². FIRE moves them whole for up to 250 steps, and only then do their top images climb, by BFGS. They are given up 220 minutes into the search, and in this potential the search's other two limits on time are 180 minutes longer than usual.", "Fixed settings of DFT's correction of a hop: it takes up to 10 quasi-Newton steps, which start from the potential's force constants and move no atom over 0.2 Å. They end once the next is predicted to change the energy by under 0.02 eV, or 0.06 after the last that is allowed, and that change is added. A saddle whose first forces reach 0.15 eV/Å (rms) is also tested by a step off it, if any step is left.", "The values leave out spin–orbit coupling.", "The remaining notes are on the crystal's structure and ground state.", "In our tests on oxides of divalent Mn or Ni, the gap in r²SCAN with a U was mostly too narrow, by up to 1.8 eV.", "r²SCAN+U can choose the wrong magnetic order, or give one to a crystal that really has none."], "caution": "Some of these results are doubtful; see the notes after them.", "values": {"barrier_eV": 0.87, "path_crosses_the_crystal": "along c", "hops_calculated_in_DFT": [{"between": "form A and form A", "length_Å": 2.79, "direction": "in the bc plane", "saddle_above_the_lowest_form_eV": 0.87}, {"between": "form B and form B", "length_Å": 2.9, "direction": "in the bc plane", "saddle_above_the_lowest_form_eV": 1.37}], "energy_above_the_lowest_form_eV": {"form A": 0.0, "form B": 0.18}, "neighbours_of_the_moving_ion": {"at_the_limiting_saddle": "2 O at 1.83 Å, 2 more O at 2.24 Å and 2 Mn at 2.63 Å", "nearest_other_atom_there": "O at 2.69 Å", "nearest_O_there_had_they_not_moved": "1.57 Å"}, "by_the_learned_potential_alone": {"barrier_without_size_correction_eV": 0.86, "energies_along_the_limiting_hop_without_size_correction_eV": [0.0, 0.28, 0.69, 0.86, 0.65, 0.23, 0.01], "limiting_hop_bows_by_Å": 0.0}}, "structure": {"cell": {"a": 19.35, "b": 5.911, "c": 5.243, "beta": 90.22}, "sites": [["Zn", "8f", 0.22, 0.1522, 0.2341], ["Mn", "4e", 0, 0.156, 0.25], ["Ta", "8f", 0.1173, 0.3404, 0.7339], ["O", "8f", 0.0609, 0.1254, 0.5935], ["O", "8f", 0.0718, 0.3908, 0.0656], ["O", "8f", 0.1805, 0.396, 0.4354], ["O", "8f", 0.1941, 0.1466, 0.8649]], "relaxed_in": "r²SCAN+U (U = 1.7 eV on Mn)", "starting_structure": "a measured one from the Crystallography Open Database"}, "ground_state": {"method": "r²SCAN+U", "program": "dft", "energy_above_hull_meV_per_atom": 8, "magnetic_order": "antiferromagnetic"}, "notes_on_the_results": {"notes": ["As the potential relaxes it in this supercell, without DFT, the interstitial can rest in several forms. Form A is at (0.00, 0.58, 0.25), with 6 O at 2.07 to 2.11 Å, 2 Ta at 2.65 Å and 3 Mn at 2.77 to 3.02 Å. Form B, which is 0.14 eV higher, is at (0.38, 0.61, 0.26), with 6 O at 2.00 to 2.32 Å, 1 Mn at 2.68 Å, 4 Ta at 2.85 to 3.26 Å and 1 Zn at 2.47 Å.", "The barrier isn't corrected for the strain between the defect and its periodic copies, which is often worth 0.1 eV. The potential's correction, from a cell of 312 atoms (11.8 Å), wasn't applied, since its energies shift there against each other by up to 0.44 eV, which is more than strain would explain, so the cell's size may matter more than usual. With the larger cell's energies, the potential's own barrier would go from 0.86 to 0.81 eV. No elastic band was run there, and its forms and saddles were only relaxed again, so one of them may have turned into another.", "The supercell's net moment is 0.0 μB with the interstitial at rest, and 0.0 at the saddle. Each was started from one pattern of spins, and other states of the spins or orbitals, which weren't searched, could shift the barrier.", "On the potential's interstitial and saddle, r²SCAN+U found forces of 0.13 eV/Å (rms). Relaxing them in r²SCAN+U moved atoms by up to 0.05 Å. That took 1 step for the interstitial and 1 step for the saddle.", "Of 21 candidate hops, the potential has a finished band for 18. With no correction for the cell's size, it has the limiting hop's top at 0.86 eV. The lowest hops that this calculation left to the potential are one from form B to form B, of 4.64 Å along a, with its top at 1.31 eV; one from form A to form B, of 3.65 Å, at 1.36 eV; one from form B to form B, in which 2 atoms move together, by 4.22 and 1.96 Å, at 2.44 eV. Those with no finished band include one from form A to form B, of 3.87 Å, whose roughly relaxed middle lies at 1.00 eV.", "No barrier is given for all three directions, since the search in the learned potential failed to reach the saddle of a hop that may decide the barrier.", "To the potential this lattice is squeezed, with a mean pressure of 5.8 GPa, which can shift its own values. PET-OMat learned the oxides and fluorides of Mn with a Hubbard U. PET-OMat takes no spins as input, and learned mostly from parallel ones.", "In the supercell the potential has 0.86 eV for the saddle that limits its own easiest path, and on the same structures, with no atom moved, a second potential, MACE-MPA-0, has 0.74 eV."]}, "run_times": {"this_property": ["The learned potential PET-OMat, relaxations and nudged elastic bands for an interstitial's hops, then single points of the smaller cell in MACE-MPA-0 (105 atoms, at least 18 paths, minima and saddles relaxed again with 313 atoms): 4.1 h on 16 vCPUs (AMD EPYC).", "The learned potential PET-OMat, finite-difference Hessian to precondition DFT's steps, 4 runs (105 atoms): 73 s to 2.2 min each on 4 vCPUs, summing to 7.6 min.", "r²SCAN+U single point, 10 runs (105 atoms, 1 k-point, spin-polarised, charged cell): 22 to 30 s each on 16 vCPUs (AMD EPYC), summing to 4.3 min.", "Together these used 68 vCPU-hours."]}}